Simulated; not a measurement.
{"formula": "Rb4SrNp3O12", "space_group": "Im-3m", "property": "magnetic ordering temperature, exchange couplings and magnons", "method": {"name": "r²SCAN+U (U = 1 eV on Np) fit to collinear orders' energies, with a classical Monte Carlo", "program": "The DFT code and UppASD 6.0.2", "known_error": "Our tests had too few crystals with such spins to give its error."}, "notes": ["The couplings are from the energies of collinear orders, with the relaxed crystal held. 11 runs were made, in cells of up to 40 atoms. The k-meshes have 18 to 27 points.", "The Curie–Weiss temperature is much rougher than an ordering temperature, and can have the wrong sign where couplings compete.", "With the same couplings, quantum spins S would have mean-field and Curie–Weiss temperatures (S + 1)/S times as large as these classical ones.", "With a U the couplings and magnons may still be too strong. Classical spins order too low, which can hide that in the temperature.", "The remaining notes are on the crystal's structure and ground state.", "The ground state's moments on neptunium are the spins alone, without the orbital moments that spin–orbit coupling brings. The real moments on neptunium, and their order, may be quite different, or they may vanish.", "With spin–orbit coupling a gap in r²SCAN+U is usually too narrow, so it needn't be nearer the real one than the gap without.", "r²SCAN+U can choose the wrong magnetic order, or give one to a crystal that really has none."], "caution": "The crystal's structure or ground state is in some doubt; see the notes after the results.", "structure": {"cell": {"a": 8.713}, "sites": [["Rb", "8c", 0.25, 0.25, 0.25], ["Sr", "2a", 0, 0, 0], ["Np", "6b", 0, 0.5, 0.5], ["O", "12d", 0.25, 0, 0.5], ["O", "12e", 0.2812, 0, 0]], "relaxed_in": "r²SCAN+U (U = 1 eV on Np)", "starting_structure": "a calculated one from the Alexandria database"}, "values": {"neel_temperature_K": null}, "ground_state": {"method": "r²SCAN+U", "program": "dft", "energy_above_hull_meV_per_atom": 0, "magnetic_order": "antiferromagnetic"}, "notes_on_the_results": {"notes": ["Because of the f moments of Np, none of the figures below is given as a value.", "They are fitted to E = −Σ J e·e over pairs of unit vectors, so a positive J favours parallel spins. There are 5 couplings, out to 8.7 Å, which take in those of longer bonds. Of the couplings, 2 are too small to tell from none, and taken as none. The fit misses the energies by 0.01 meV per spin, where those energies span 15 meV per spin. The spins are Np 1.0 μB, by the orders' net moments. Spin–orbit coupling is left out, and the functional describes the f moments of Np badly, so what follows may be far from the truth.", "The chief couplings in meV, each with the first atom's number of such neighbours and how their spins lie: Np–Np −3.79 (4 at 4.36 Å, opposed), −0.09 (2 at 8.71 Å, parallel), −0.02 (4 at 8.71 Å, parallel).", "All of one atom's couplings add up to: Np +14.9 meV. In such a sum each counts as positive where it favours this order. In the model, parallel spins lie 15 meV per spin above this order, with the structure held.", "In the model this order is stable against every small turn, so no spiral, canting or other order lies lower.", "In a classical Monte Carlo (UppASD) it orders at 36 K, against 58 K in mean field. The Curie–Weiss temperature is −60 K for these classical spins.", "Magnons, by UppASD's linear spin-wave theory without anisotropy: their band is 30 meV wide, and long waves travel at 11 km/s.", "The remaining notes are on the crystal's structure and ground state.", "The ground state's band edges weren't searched for again with spin–orbit coupling, so its gap with that may be too wide."]}, "run_times": {"this_property": ["r²SCAN+U single point, 4 runs (3×3×3 k-mesh, spin-polarised): from 48 s (20 atoms) to 2.3 min (40 atoms) on 4 vCPUs (Intel Xeon), summing to 5.7 min.", "r²SCAN+U single point, 7 runs (40 atoms, spin-polarised): from 31 s (3×3×3 k-mesh) to 2.3 min (18 k-points) on 16 vCPUs (Intel Xeon), summing to 9.8 min.", "UppASD, classical Heisenberg Monte Carlo temperature scan with the model's ground state and spin waves (6 spins and 30 couplings per cell, supercells of some thousands of spins): 14 s on 16 vCPUs (Intel Xeon).", "Together these used 3.1 vCPU-hours."]}}